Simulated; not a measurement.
{"formula": "Ba5Ti2N6", "space_group": "P-1", "property": "orbital make-up of the electronic states", "method": {"name": "r²SCAN, with Löwdin's projections of the states", "program": "our DFT code", "known_error": "In our tests on 61 crystals, our DFT code and VASP agreed within 0.05 eV on a centre and 1 point on a share nine times in ten, but another choice of orbitals often changes a share by 10 to 60% of itself, and typically moves a centre by 0.1 eV, or by 0.3 for an early metal's d and 0.7 for a metal's p."}, "notes": ["Our DFT code projects the states on free atoms' orbitals, made orthogonal by Löwdin's method, and our own script averages over energy, so counts and shares are approximate.", "A shell's centre is the mean energy of the middle 80% of its filled states, over all its element's atoms, and its marks are the means around their 10% and 90% points. Its count includes its share of the bonds, so a formally empty shell has one too.", "What a shell has below the lowest energy that is counted, as in the 2s bands of N, O and F, is left out, so its count can be short.", "Energies are from the valence-band top, and states are counted down to −12 eV, or −17 for Ba 5p. A shell may have gaps between its marks, so its centre is a mean and needn't be a level. Weight in a distant band can pull a mark far out, and the centre too.", "The shares of the highest filled and the lowest empty state are means over any states that are degenerate with them. Those within 0.3 eV can differ, since a flatter band nearby can outweigh that state.", "The rest of the states lies in shells that aren't named, such as most elements' outer s, or in no orbital, as between the atoms. Most metals' empty p shells aren't projected on, so their neighbours' counts and shares take in part of that weight.", "The empty d shell of Ba is projected on for the shares, and not for the counts.", "The d shell of Ba is wide enough to take in part of the neighbours' states, so its weight in the filled states can be too high.", "These states are calculated without spin–orbit coupling, which would split Ba 5p.", "The remaining notes are on the crystal's structure and ground state.", "The gap in r²SCAN is typically 20 to 30% too narrow, by our tests."], "values": {"filled_shells": {"Ba 5p": {"electrons_per_atom": 5.9, "centre_eV": -12.34, "lower_mark_eV": -13.7, "upper_mark_eV": -11.0}, "Ti 3d": {"electrons_per_atom": 2.5, "centre_eV": -1.76, "lower_mark_eV": -4.8, "upper_mark_eV": -0.9}, "N 2p": {"electrons_per_atom": 4.5, "centre_eV": -1.3, "lower_mark_eV": -2.3, "upper_mark_eV": -0.4}}, "shares_within_0.3_eV_of_the_valence_band_top_percent": {"N 2p": 81, "Ba 5d": 12, "Ti 3d": 2, "the rest": 5}, "shares_within_0.3_eV_of_the_conduction_band_bottom_percent": {"Ba 5d": 70, "Ti 3d": 14, "N 2p": 7, "the rest": 9}, "shares_of_the_highest_filled_state_percent": {"N 2p": 82, "Ba 5d": 10, "Ti 3d": 2, "the rest": 6}, "shares_of_the_lowest_empty_state_percent": {"Ba 5d": 71, "Ti 3d": 15, "N 2p": 5, "the rest": 8}}, "structure": {"cell": {"a": 6.545, "b": 9.454, "c": 9.835, "alpha": 106.36, "beta": 101.72, "gamma": 108.92}, "sites": [["Ba", "2i", 0.0368, 0.224, 0.047], ["Ba", "2i", 0.1589, 0.3626, 0.446], ["Ba", "2i", 0.1936, 0.4835, 0.8594], ["Ba", "2i", 0.207, 0.9463, 0.3972], ["Ba", "2i", 0.4247, 0.0905, 0.8753], ["Ti", "2i", 0.4451, 0.6529, 0.3081], ["Ti", "2i", 0.469, 0.7426, 0.7081], ["N", "2i", 0.2331, 0.7453, 0.795], ["N", "2i", 0.2431, 0.6625, 0.1493], ["N", "2i", 0.2549, 0.1987, 0.6659], ["N", "2i", 0.2632, 0.0665, 0.1767], ["N", "2i", 0.3744, 0.7174, 0.4964], ["N", "2i", 0.4557, 0.4369, 0.2733]], "relaxed_in": "r²SCAN", "starting_structure": "a calculated one from the Materials Project"}, "ground_state": {"method": "r²SCAN", "program": "our DFT code", "energy_above_hull_meV_per_atom": 0, "magnetic_order": "none"}, "notes_on_the_results": {"notes": ["The highest energy at which Ba 5p holds most of the states is −10.51 eV, and the next band begins 7.90 eV above that."]}, "run_times": {"this_property": ["Our DFT code, r²SCAN single point with density of states, 2 runs (26 atoms, 45 k-points, 490-point k-mesh for the density of states): 82 s to 2.3 min each on 16 vCPUs (AMD EPYC).", "Of these, the runs added for the analysis of the shells used 22 vCPU-minutes.", "Of these, the runs added for the analysis of the band edges used 37 vCPU-minutes."]}}